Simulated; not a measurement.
{"formula": "Cs2NaLuCl6", "space_group": "Fm-3m", "property": "refractive index and optical absorption", "method": {"name": "r²SCAN+rVV10 by independent particles, moved to HSE06's gap, without excitons, local fields, phonons or spin–orbit coupling", "program": "dft", "known_error": "In our tests on 54 crystals with direct gaps over 1.2 eV, it missed the refractive index measured below the gap by 3% on average, while Abbe numbers were about a quarter too high, and absorption near the edge was often only half the measured."}, "notes": ["The onsets rest on HSE06's gap, which is too narrow in such halides, and leave out excitons, which lower a real edge and so take back part of that error. In our tests on five, that gap lay from 1.5 eV under the measured edge of absorption to 0.3 above it.", "The remaining notes are on the crystal's structure and ground state.", "The gap of a halide in r²SCAN+rVV10 is typically 25 to 35% too narrow, by our tests."], "caution": "Some of these results are doubtful; see the notes after them.", "structure": {"cell": {"a": 10.55}, "sites": [["Cs", "8c", 0.25, 0.25, 0.25], ["Na", "4a", 0, 0, 0], ["Lu", "4b", 0.5, 0.5, 0.5], ["Cl", "24e", 0.2566, 0, 0]], "relaxed_in": "r²SCAN+rVV10", "starting_structure": "a calculated one from the Materials Project"}, "values": {"refractive_index_at_long_wavelengths": 1.69, "electronic_permittivity": 2.84, "refractive_index_at_589_nm": 1.71, "abbe_number": 48, "onset_of_direct_absorption_at_1_per_μm_eV": 7.01, "onset_above_band_gap_eV": 0.12, "onset_of_direct_absorption_at_10_per_μm_eV": 7.16, "direct_absorption_at_589_nm_per_μm": 0, "efficiency_of_an_ideal_solar_cell_0.5_μm_thick_by_direct_absorption_percent": 0.0}, "ground_state": {"method": "r²SCAN+rVV10", "program": "dft", "energy_above_hull_meV_per_atom": 0, "magnetic_order": "none"}, "notes_on_the_results": {"notes": ["Every transition is moved up by 0.94 eV, which makes the least direct gap 6.89 eV, as in HSE06. That is also its band gap.", "The transition across r²SCAN+rVV10's least direct gap, at Γ, is forbidden or nearly so: its Kane energy 2|p|²/m is under 0.01 eV. The first transition at that point whose mean Kane energy is 1 eV or more lies 0.13 eV higher.", "Up to 14 eV, the mean ε₂, smoothed by 0.1 eV, has 5 peaks, of which the lowest in energy and the most prominent are 4.3 at 7.6 eV, 4.2 at 10.3 eV, 3.2 at 11.8 eV and 2.8 at 13.2 eV.", "Spin–orbit coupling, which is left out, narrows the band gap by 0.07 eV, and may move the onsets by as much."]}, "run_times": {"this_property": ["HSE06 single point with band energies (10 atoms, 16 k-points, bands at 2 k-points): 11 s on 16 vCPUs (Intel Xeon).", "r²SCAN+rVV10 single point with independent-particle optics (10 atoms, 4×4×4 k-mesh, 109 bands, k·p interpolation between the k-points): 23 s on 4 vCPUs (AMD EPYC).", "r²SCAN+rVV10 single point with independent-particle optics (10 atoms, 4×4×4 k-mesh, 1 k-point for the optics, 38 empty bands): 15 s on 4 vCPUs (AMD EPYC).", "Together these used 5.5 vCPU-minutes."]}}